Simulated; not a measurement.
{"property": "adsorption energy", "adsorbate": "SiH2Cl2", "adsorbate_name": "dichlorosilane", "adsorbate_formula": "H2Cl2Si", "surface": "bare RuAl(110)", "series": ["Adsorption of the chlorosilanes on bare RuAl(110), changing the number of Cl", "Adsorption of the disubstituted silanes, SiH2X2, on bare RuAl(110), changing the group X", "Adsorption of SiH2Cl2 on bare silicides and aluminides, changing the compound"], "definition": "The energy of the slab with one adsorbate, less those of the relaxed clean slab and the free adsorbate, so that a negative one means binding. It has no zero-point, thermal or spin–orbit term.", "method": "Plane-wave PAW DFT, with a dipole correction and Gaussian smearing of 0.2 eV, extrapolated to none. r²SCAN+rVV10 relaxed the slabs at a cutoff of 570 eV with a shifted 2×2 mesh, and their energies are single points with a Γ-centred 3×3 mesh. rev-vdW-DF2 and vdW-DF2 each relaxed the lowest structure and its references again, with no search of its own (so a looser form may be lower in it) and with the slab scaled to its own lattice, at 510 eV (570 for vdW-DF2). The free adsorbate is in a box, at Γ with 0.01 eV of smearing. The DFT code's cutoffs are the middle of a smooth edge, and its single points have its search for lower electronic states. The slab's runs have no spin, though r²SCAN+rVV10 would lower the clean one's free energy at this smearing by 0.04 eV by making it magnetic, which is probably an artefact.", "slab": "The slab was cut from the bulk crystal, with 4 atomic layers. The lowest 2 are held at the bulk's places. Its cell has 32 Ru and 32 Al, and one adsorbate on one side, which is 1.00 per nm².", "search": "The learned potential PET-MAD with D3 and another learned potential proposed poses from 208 starts and 48 further moves. DFT took a few steps in 11 trials, and went on to relax 4. The search was for the whole molecule, and didn't look for its reactions, whose products may lie much lower. Starts were put in contact, so a barrier may lie between the gas and a structure here.", "known_errors": "Against 16 measured energies of NH₃ and small organic molecules on Cu, Ag, Au and Pt, r²SCAN+rVV10 failed our check. It missed them by 0.22 eV on average (31% of their mean), always binding too strongly, and changes between like cases by 0.22 eV (42%). The other methods' errors in the energies were 11% in rev-vdW-DF2, 34% in vdW-DF2 and 55% in RPBE (4 cases). None of those adsorbates had Cl or Si. Against the RPA on its own structures, on Cu, Ru, Mo and TiN, r²SCAN+rVV10 bound molecules more strongly by 0.42 eV on average (44%, in 38 cases), and atoms and radicals by 0.45 eV (12%, in 17). rev-vdW-DF2 did so by 21% and 13%. In 70 random cases, two searches that were at least as thorough as this one differed by over 0.05 eV in five (by up to 1.2 eV, or about 50%), and in a sixth only one of them found a minimum with the molecule whole. So a lower structure is missed in a few per cent or more. In 25 cases, 1.3 to 2 times the area moved the energy by 0.02 eV on average (1%), and 0.19 at most. On ten metallic faces two more held layers moved CO's and O's energies by 0.06 eV on average (2%), and by 0.13 at most.", "adsorption_energy_eV": {"r²SCAN+rVV10": -0.89, "rev-vdW-DF2": -0.76, "vdW-DF2": -0.43}, "agreement": "The 3 functionals agree on the sign. They span 0.46 eV, or 52% of r²SCAN+rVV10's value.", "lower_product_from_another_start": {"about": "So in r²SCAN+rVV10 the whole adsorbate is at best metastable. The barrier to this wasn't calculated and may be high, and other products may lie lower.", "binding": "It is split into ClSi (bonded to the surface's Ru), 2 × H (bonded to the surface's Ru) and Cl (bonded to the surface's Al and Ru). Within the adsorbate 2 Si–H and 1 Si–Cl bonds opened.", "energy_from_the_same_zero_eV": {"r²SCAN+rVV10": -4.5, "rev-vdW-DF2": -4.01, "vdW-DF2": -2.37}}, "log10_of_the_desorption_rate_per_s": {"about": "Only an estimate, which takes the binding energy for the barrier. Its prefactor of 1e16 per second is assumed, and could be off by two or three powers of ten. Each 0.1 eV of error in the energy is about another, and r²SCAN+rVV10 mostly binds too strongly, so the true rate is probably higher, and may lie outside the range. A reaction may come first.", "150 °C": {"r²SCAN+rVV10": 5, "range_over_the_functionals": [5, 11]}, "300 °C": {"r²SCAN+rVV10": 8, "range_over_the_functionals": [8, 12]}}, "in_r²SCAN+rVV10": {"geometry": {"about": "A bond here is a distance within 0.4 Å of the sum of two covalent radii, or 0.3 Å with H.", "binding": "2 of its Cl are each bonded to 1 Ru of the surface.", "bonds_to_the_surface": {"adsorbate Cl (which had bonds to 1 Si) to surface Ru": {"ang": [2.61, 2.61], "bond_index_ICOBI": [0.16, 0.16]}}, "height_of_its_lowest_Cl_over_the_outermost_Al_and_Ru_ang": 2.7, "its_most_changed_bonds_free_and_adsorbed_ang": {"Si–Cl": [[2.04, 2.06], [2.04, 2.06]], "Si–H": [[1.473, 1.474], [1.473, 1.474]]}, "largest_move_in_the_slab_but_for_H_ang": {"Ru": 0.1}, "shortest_distance_to_its_periodic_images_ang": 7.44}, "parts_of_the_energy_eV": {"straining_the_slab": 0.07, "straining_the_adsorbate": 0.01, "joining_the_two_in_those_shapes": -0.97}, "rVV10's_term_within_the_whole_eV": -0.38, "bader_charges_e": {"net_on_the_adsorbate's_atoms": -0.03, "at_its_closest_bonds_before_and_after": {"adsorbate Cl (which had bonds to 1 Si)": [-0.78, -0.77], "surface Ru": [-1.84, -1.72]}}, "dipole_of_the_free_adsorbate_debye": 1.12, "work_function_clean_and_covered_eV": [4.82, 3.92], "d_band_centre_of_the_clean_site_from_the_fermi_level_eV": {"Ru": -0.92}, "vibrations": {"about": "Harmonic and unscaled. The slab is fixed but for atoms bonded to the adsorbate (unless 6.5 or more times as heavy as their partner), so some modes are partly the slab's. The zero-point change is with all of it fixed. The adsorbed list has only modes with over 12% of their kinetic energy on the adsorbate. Modes against the surface are rough, and those under 100 cm⁻¹ aren't listed.", "free_per_cm": [2277, 2264, 956, 874, 713, 596, 584, 522, 186], "adsorbed_per_cm": [2273, 2244, 904, 819, 683, 563, 538, 491, 191, 175, 150, 146, 121, 116], "change_of_zero_point_energy_on_adsorption_eV": 0.02}, "other_relaxed_structures": [{"binding": "2 of its Cl are each bonded to 1 Ru of the surface.", "closest_bonds": ["adsorbate Cl (which had bonds to 1 Si) to surface Ru, 2.66 Å", "adsorbate Cl (which had bonds to 1 Si) to surface Ru, 2.66 Å"], "energy_from_the_same_zero_eV": -0.73}, {"binding": "1 of its Cl is bonded to 1 Ru of the surface.", "closest_bonds": ["adsorbate Cl (which had bonds to 1 Si) to surface Ru, 2.56 Å"], "energy_from_the_same_zero_eV": -0.64}], "structure": {"about": "In Å, from the slab's nearest atom, with z along the outward normal.", "cell_ang": [[11.907, 0.0, 0.0], [-5.954, 8.42, 0.0], [0.0, 0.0, 27.0]], "adsorbate": ["Si -1.52 0.87 3.33", "H -1.52 2.27 2.88", "H -1.52 0.67 4.79", "Cl 0.17 -0.06 2.60", "Cl -3.21 -0.06 2.60"], "nearest_atoms_of_the_slab": ["Ru 0.00 0.00 0.00", "Ru -3.04 0.00 0.00", "Al -1.52 2.09 -0.14", "Al 1.46 -2.12 -0.11", "Al -4.51 -2.12 -0.12", "Al 1.47 2.11 -0.12", "Al -4.51 2.12 -0.11", "Al -1.52 -2.09 -0.12", "Ru -0.04 4.21 -0.10", "Ru -3.00 4.21 -0.11", "Ru 2.96 -0.01 -0.11"]}}, "as_the_other_functionals_relaxed_it": {"rev-vdW-DF2": {"lattice_longer_by_percent": 0.5, "bond_from_its_Cl_to_Ru_ang": 2.61}, "vdW-DF2": {"lattice_longer_by_percent": 2.7, "binding": "Its Cl is near enough to the surface's Ru for a long or partial bond.", "distance_from_its_Cl_to_Ru_ang": 3.16}}, "orbital_levels_from_the_vacuum_eV": {"about": "An empty level within 1.2 eV of the vacuum is left out.", "r²SCAN+rVV10": {"free_adsorbate": {"highest_filled": -8.08}}}, "runs_below": "They are those on the slab with its adsorbate, and any that ran out of memory. The references' had like inputs, and are left out with their warnings. The first steps were stopped after six on purpose, which the DFT code can call a failure.", "run_times": ["relaxations with a learned potential, and not DFT (69 atoms): 19 s on one shared H100.", "search for poses with the learned potential PET-MAD-S 1.6.0 and D3 (69 atoms): 856 s on 16 vCPUs (AMD EPYC).", "r²SCAN+rVV10 first steps from several poses in the DFT code, 4 runs (69 atoms): 153 to 479 s each on 8 vCPUs (AMD EPYC).", "r²SCAN+rVV10 relaxation, 2 runs (69 atoms): 65 to 197 s each on 8 vCPUs (AMD EPYC).", "r²SCAN+rVV10 forces at displaced structures, for vibrations, in the DFT code (69 atoms): 2,209 s on 8 vCPUs (AMD EPYC).", "r²SCAN+rVV10 single point, 4 runs (69 atoms): 261 to 611 s each on 8 vCPUs (AMD EPYC).", "rev-vdW-DF2 relaxation, 2 runs (69 atoms): 83 to 132 s each on 8 vCPUs (AMD EPYC).", "rev-vdW-DF2 single point, 2 runs (69 atoms): 62 to 70 s each on 8 vCPUs (AMD EPYC).", "vdW-DF2 relaxation, 2 runs (69 atoms): 107 to 217 s each on 8 vCPUs (AMD EPYC).", "vdW-DF2 single point, 2 runs (69 atoms): 66 to 85 s each on 8 vCPUs (AMD EPYC)."]}